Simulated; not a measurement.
{"formula": "MnSc2S4", "space_group": "Fd-3m", "property": "refractive index and optical absorption", "method": {"name": "r²SCAN by independent particles, moved to HSE06's gap, without excitons, local fields, phonons or spin–orbit coupling", "program": "dft", "known_error": "We have no test on magnets, and in our tests on 54 other crystals with direct gaps over 1.2 eV, it missed the refractive index measured below the gap by 3% on average."}, "notes": ["In a magnet one shift for all transitions is crude, and those within an ion's own shell, which colour many such crystals, are missing. Its magnetic order, with its orbitals, has less symmetry than the given structure, and so adds to any difference between polarisations. Domains, or warmth, would average that part out.", "The onsets share the error of HSE06's gap. In our tests on eight chalcogenides of divalent manganese, HSE06 missed the measured gap by 0.3 eV on average, and was about 1 eV too narrow in the one oxide.", "The remaining notes are on the crystal's structure and ground state.", "r²SCAN can choose the wrong magnetic order, or give one to a crystal that really has none."], "caution": "Some of these results are doubtful; see the notes after them.", "values": {"refractive_index_at_long_wavelengths": 2.5, "electronic_permittivity": 6.24, "refractive_index_at_589_nm": 2.69, "abbe_number": null, "onset_of_direct_absorption_at_1_per_μm_eV": 2.89, "onset_above_band_gap_eV": 0.54, "onset_of_direct_absorption_at_10_per_μm_eV": 3.45, "direct_absorption_at_589_nm_per_μm": 0, "efficiency_of_an_ideal_solar_cell_0.5_μm_thick_by_direct_absorption_percent": 8.5}, "structure": {"origin_choice": 2, "cell": {"a": 10.605}, "sites": [["Mn", "8a", 0.125, 0.125, 0.125], ["Sc", "16d", 0.5, 0.5, 0.5], ["S", "32e", 0.2566, 0.2566, 0.2566]], "relaxed_in": "r²SCAN", "starting_structure": "a measured one from the Crystallography Open Database"}, "ground_state": {"method": "r²SCAN", "program": "dft", "energy_above_hull_meV_per_atom": 0, "magnetic_order": "antiferromagnetic"}, "notes_on_the_results": {"notes": ["Every transition is moved up by 0.77 eV, which makes the least direct gap 2.36 eV, as in HSE06. That is also its band gap.", "The transition across r²SCAN's least direct gap is weak: its Kane energy 2|p|²/m is 0.13 eV, as a mean over polarisations. The first transition at that point whose mean Kane energy is 1 eV or more lies 1.10 eV higher.", "Direct absorption that is under 1 per μm, but can still matter in a thick piece, begins at the least direct gap of 2.36 eV.", "Some polarisation reaches 1 per μm at 2.50 eV, and at 3.03 eV all of them do, a spread of 0.53 eV.", "Up to 9 eV, the mean ε₂, smoothed, has peaks of 11 at 3.9 eV and 9.1 at 6.5 eV.", "The mean index rises by 0.1894 from 656 to 486 nm, for an Abbe number of 8.9, which doesn't count, since the crystal absorbs at or near those wavelengths.", "Sunlight (AM1.5G) offers 8.1 mA/cm² above the band gap of 2.36 eV, of which a film 500 nm thick on a mirror, with no reflection at its front, absorbs 4.6. With only the radiative loss of a perfect absorber with that gap, a film's efficiency would be 8.5%.", "The order of its spins splits polarisations that the given structure makes alike, so the spread of the onsets is unsure, and the birefringence may owe something to that order.", "The remaining notes are on the crystal's structure and ground state.", "Without a U, the gap in r²SCAN of a compound with moments on an open d shell can be several times too narrow."]}, "run_times": {"this_property": ["HSE06 single point (28 atoms, 18 k-points, spin-polarised): 1.8 min on 32 vCPUs (AMD EPYC).", "r²SCAN single point with independent-particle optics, 2 runs (28 atoms, 64 k-points, spin-polarised): 28 s (1 k-point for the optics, 106 empty bands) and 27 min (173 empty bands) on 16 vCPUs (AMD EPYC).", "Together these used 8.3 vCPU-hours."]}}